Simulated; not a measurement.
{"formula": "HfZrO4", "space_group": "P-1", "property": "point defect", "of": {"defect": "Al on Zr's site"}, "method": {"name": "DD-RSH-CAM supercell at one k-point, with the atoms relaxed from where r²SCAN left them after a search in PBEsol, and corrected for its size, with r²SCAN's changes of energy in a larger supercell of 144 atoms", "program": "VASP 6.6.1, with our DFT code for the band gap and the permittivities, and pydefect 0.10.1 for the correction", "known_error": "Four deep acceptors' levels were 0.4 to 1.2 eV deeper than measured; those tests had no larger supercell and no relaxation in the hybrid."}, "notes": ["Charges from +1 to −1 were calculated, in a supercell of 72 atoms whose images lie 9.5 Å apart. There, at one mean-value k-point, away from Γ, VASP relaxed 27 defect structures with PBEsol, and then, with r²SCAN, the best at each charge that the defect held. A relaxation stops, often at its first step in the second functional, once it is predicted to gain under 4 meV more in the first or 8 meV in the second, and that gain is counted. One that runs out of steps may have up to 50 meV left. The size correction (after Kumagai and Oba) uses a static permittivity of 16 to 21 by axis.", "This Al has no valence electron left to give once the defect's charge is −1, so at +1 the further holes are on the host's atoms, some of which may have formed a new bond. Only the nearest neighbours are listed, so longer bonds may be left out.", "The remaining notes are on the crystal's structure and ground state.", "The gap in r²SCAN is typically 20 to 30% too narrow, by our tests."], "caution": "Some of these results are doubtful; see the notes after them.", "values": {"host_band_gap_eV": 6.51, "stable_charges": [1, -1], "transition_levels": [{"charges": "+1/-1", "above_valence_band_eV": 2.03, "below_conduction_band_eV": 4.48}]}, "structure": {"cell": {"a": 5.134, "b": 5.204, "c": 5.313, "alpha": 89.89, "beta": 80.57, "gamma": 89.85}, "sites": [["Hf", "2i", 0.223, 0.4588, 0.2084], ["Zr", "2i", 0.2246, 0.0427, 0.7095], ["O", "2i", 0.0505, 0.7553, 0.9783], ["O", "2i", 0.052, 0.7404, 0.4781], ["O", "2i", 0.429, 0.1673, 0.3436], ["O", "2i", 0.4319, 0.3343, 0.8448]], "relaxed_in": "r²SCAN", "starting_structure": "an ordered model of a disordered alloy, made by putting other elements into a structure from the Materials Project or the Crystallography Open Database and relaxing it with the learned potential PET-OMat"}, "ground_state": {"method": "r²SCAN", "program": "our DFT code", "energy_above_hull_meV_per_atom": 0, "magnetic_order": "none"}, "notes_on_the_results": {"notes": ["VASP then relaxed the perfect cell and four of the defect's structures in DD-RSH-CAM, on the same lattice. The perfect cell's atoms moved by up to 0.06 Å, which gained 0.13 eV, and the defect's structures were given the same moves beforehand. The valence-band top is the perfect cell's highest level, moved by r²SCAN's step from its k-point to the true top. The gap of 6.51 eV is DD-RSH-CAM's by our DFT code on r²SCAN's structure, plus the 0.11 eV by which relaxing widened it at the cell's k-point. These values leave out spin–orbit coupling, which hardly changes the ground state's gap. DD-RSH-CAM's share of exact exchange falls from 100% at short range to 21% at long range, which is the inverse of the crystal's electronic permittivity, and is half way between at 0.3 Å. Where a band edge is made of d levels whose shell isn't full, DD-RSH-CAM's gap can be far too wide: by 1 to 3 eV in the monoxides from MnO to NiO (Liu et al., 2020, J. Phys.: Condens. Matter 32, 015502). In our tests it is 0.7 eV too wide in TiO₂, whose shell is empty, and in LiCoO₂, whose cobalt has no moment, it is 6.5 eV where HSE06 gives 4.2.", "With r²SCAN, VASP also relaxed the states that are stable or nearly so in a larger supercell, of 144 atoms whose images lie 12.4 Å apart, and corrected them likewise. That changed their energies by +0.06 eV at +1, +0.01 eV at 0 and +0.03 eV at −1. DD-RSH-CAM wasn't run in that cell, and its energies at those charges are given the same changes.", "As the Fermi level rises through the gap, the defect's charge goes from +1 to −1. (+1/−1) lies 2.03 eV above the valence-band top and 4.48 eV below the conduction-band bottom. It takes more than one electron at once (negative U), and there the charge 0 lies 0.11 eV higher.", "Counting from the valence-band top, the study from r²SCAN's energies, in HSE06's gap of 5.4 eV, has (+1/0) unsettled at 0.97 eV; (0/−1) at 1.20 eV. That puts (0/−1) 4.18 eV below HSE06's conduction-band bottom. That study's energy at a charge of 0 isn't plain r²SCAN's, whose self-interaction tends to spread a carrier. The trapped hole's energy is taken from its orbital, as calculated in the same structure without that carrier.", "At a charge of −1, it has 6 O at 1.87 to 2.22 Å, where Zr had 7 O at 2.05 to 2.29 Å. At a charge of +1, it has 5 O at 1.82 to 1.99 Å, where Zr had 7 O at 2.05 to 2.29 Å, and lies 0.5 Å off the site, and one O atom has moved 1.2 Å off its site.", "The defect's own relaxation in DD-RSH-CAM gained 0.06 eV at +1, 0.06 eV at 0 and 0.03 eV at −1. With self-interaction taken out, the study in r²SCAN traps a hole 1.20 eV from the valence-band top, at a charge of 0. Methods can differ by half an eV or more on such a carrier, even on one structure.", "The following capture's numbers are only for information, and aren't settled, since one of its two states isn't counted as stable. At a charge of 0 the defect can capture an electron from the conduction-band bottom, which frees 4.59 eV. The atoms then move, by 3.6 amu^½ Å in mass-weighted distance, and give 1.63 eV to phonons, so the emission peaks at 2.96 eV. Of that relaxation, 0.37 eV is the correction for the cell's size, mostly for the ions' polarisation beyond it. The motion and its forces are only those within the cell. By the forces that set off that motion, the phonons' mean energy is 48 meV, and so the Huang–Rhys factor is 34. That makes the band 0.66 eV wide at half its height in the cold, and 0.77 eV at 300 K. The two states' parabolas cross 1.3 eV up, which is the classical barrier to capture without light. Any error in DD-RSH-CAM's gap passes into these energies. This capture is at the level (0/−1), 1.93 eV above the valence-band top and 4.59 eV below the conduction-band bottom. That isn't among the levels above, since the state at a charge of 0 misses being stable by 0.11 eV where it comes nearest. In that state, with one unpaired electron and 84% of the atoms' spin on one O, it has 6 O at 1.86 to 2.14 Å, where Zr had 7 O at 2.05 to 2.29 Å, and lies 0.4 Å off the site."]}, "run_times": {"this_property": ["Our DFT code, r²SCAN DFPT permittivity and Born charges with their ground state (12 atoms, 72 k-points, further k-points of its own for the field's response): 8 s on 16 vCPUs (AMD EPYC).", "Our DFT code, RPA@r²SCAN dielectric matrix at one q-point with its ground state (12 atoms, 4 k-points, 1,257 empty bands, 150 eV screening cutoff): 18 s on 16 vCPUs (AMD EPYC).", "Our DFT code, DD-RSH-CAM single point (12 atoms, 48 k-points): 54 s on 16 vCPUs (AMD EPYC).", "Our DFT code, DD-RSH-CAM's screened stand-in single point with band energies (12 atoms, 48 k-points, bands at 5 k-points): 77 s on 16 vCPUs (AMD EPYC).", "Our DFT code, r²SCAN single point (12 atoms, 72 k-points): 6 s on 4 vCPUs (AMD EPYC).", "Our DFT code, HSE06 single point with band energies (12 atoms, 48 k-points, bands at 5 k-points): 41 s on 16 vCPUs (AMD EPYC).", "Our DFT code, r²SCAN single point with band energies (12 atoms, 160 k-points, bands at 4 k-points): 9 s on 4 vCPUs (AMD EPYC).", "Our DFT code, r²SCAN DFPT Γ-point phonons, permittivity and Born charges with their ground state (12 atoms, 72 k-points, further k-points of its own for the field's response): 25 s on 16 vCPUs (AMD EPYC).", "pydefect, finite-size charge corrections, 42 runs: 2 to 3 s each on 4 vCPUs, summing to 85 s.", "Its runs, timed or not, include those on the perfect crystal, and the semilocal search for the defect's structures."]}}